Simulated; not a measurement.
{"series": "The resistance of the Σ17 (530)[001] symmetric tilt boundary in cubic conductors", "what_changes": "the conductor, and with it any crystal structure and the boundary's lowest form, such as which element lies on its plane", "about": "These values are gathered from the members' own records, and the series may have further members that aren't given here. A pair of members is compared in the methods that have both. The methods disagree on it if two put it in opposite orders, each by more than any stated margin, and it's otherwise too close to tell if one is within that margin. Signs are counted likewise. A percentage is null where the mean size is within the margin. Agreement between methods doesn't show that they're right.", "quantities": [{"quantity": "the specific resistance at 300 K, in fΩ m²", "methods_and_checks": [{"for": ["Cu (fcc)", "Ag (fcc)", "Al (fcc)", "Mo (bcc)", "Nb (bcc)", "Rh (fcc)"], "about": "Landauer transmission from plane-wave DFT, in r²SCAN, PBEsol and LAK (the meta-GGA of Lebeda, Aschebrock and Kümmel), across one flat, ordered boundary that r²SCAN relaxed from potentials' proposals. The resistance leaves out the perfect crystals' ballistic one. This method missed its lab check. As a share of what measured polycrystals show for each boundary crossed, which is itself uncertain by up to twofold, the median resistance of clean coincidence boundaries was about 90% in Al, 20% in Cu and 20% in Ni. Against less certain measurements it was about 50% in Au and 80% in Mo. Aluminium's coherent twin resisted 9 times as much as in its one measurement, in each of two programs. Earlier studies by this method missed too, as real boundaries in bulk metals resisted more than the calculated ones."}, {"for": ["Au (fcc)", "Ir (fcc)", "Ta (bcc)", "W (bcc)"], "about": "Landauer transmission from plane-wave DFT, in r²SCAN, PBEsol, LAK (the meta-GGA of Lebeda, Aschebrock and Kümmel) and PBEsol+SOC (with spin–orbit coupling), across one flat, ordered boundary that r²SCAN relaxed from potentials' proposals. The resistance leaves out the perfect crystals' ballistic one. This method missed its lab check. As a share of what measured polycrystals show for each boundary crossed, which is itself uncertain by up to twofold, the median resistance of clean coincidence boundaries was about 90% in Al, 20% in Cu and 20% in Ni. Against less certain measurements it was about 50% in Au and 80% in Mo. Aluminium's coherent twin resisted 9 times as much as in its one measurement, in each of two programs. Earlier studies by this method missed too, as real boundaries in bulk metals resisted more than the calculated ones."}, {"for": ["CoAl (CsCl type)"], "about": "The resistance leaves out the perfect crystals' ballistic one. We found no usable measurement of the resistance of a boundary or fault in such a compound. On elemental metals' clean boundaries this method missed its lab check, as in earlier studies, since real polycrystals resisted up to several times as much."}, {"for": ["IrAl (CsCl type)"], "about": "Landauer transmission from plane-wave DFT, in r²SCAN, PBEsol, LAK (the meta-GGA of Lebeda, Aschebrock and Kümmel) and PBEsol+SOC (with spin–orbit coupling), across one flat, ordered boundary that r²SCAN relaxed from potentials' proposals. The resistance leaves out the perfect crystals' ballistic one. We found no usable measurement of the resistance of a boundary or fault in such a compound. On elemental metals' clean boundaries this method missed its lab check, as in earlier studies, since real polycrystals resisted up to several times as much."}, {"for": ["NiAl (CsCl type)", "RhAl (CsCl type)", "RuAl (CsCl type)", "TiN (rock salt)"], "about": "Landauer transmission from plane-wave DFT, in r²SCAN, PBEsol and LAK (the meta-GGA of Lebeda, Aschebrock and Kümmel), across one flat, ordered boundary that r²SCAN relaxed from potentials' proposals. The resistance leaves out the perfect crystals' ballistic one. We found no usable measurement of the resistance of a boundary or fault in such a compound. On elemental metals' clean boundaries this method missed its lab check, as in earlier studies, since real polycrystals resisted up to several times as much."}, {"for": ["Pd (fcc)", "V (bcc)"], "about": "The resistance leaves out the perfect crystals' ballistic one. This method missed its lab check. As a share of what measured polycrystals show for each boundary crossed, which is itself uncertain by up to twofold, the median resistance of clean coincidence boundaries was about 90% in Al, 20% in Cu and 20% in Ni. Against less certain measurements it was about 50% in Au and 80% in Mo. Aluminium's coherent twin resisted 9 times as much as in its one measurement, in each of two programs. Earlier studies by this method missed too, as real boundaries in bulk metals resisted more than the calculated ones."}, {"for": ["Pt (fcc)"], "about": "The resistance leaves out the perfect crystals' ballistic one. This method missed its lab check. As a share of what measured polycrystals show for each boundary crossed, which is itself uncertain by up to twofold, the median resistance of clean coincidence boundaries was about 90% in Al, 20% in Cu and 20% in Ni. Against less certain measurements it was about 50% in Au and 80% in Mo. Aluminium's coherent twin resisted 9 times as much as in its one measurement, in each of two programs. Earlier studies by this method missed too, as real boundaries in bulk metals resisted more than the calculated ones."}], "members": [{"member": "Cu (fcc)", "r²SCAN": 0.137, "PBEsol": 0.135, "LAK": 0.141}, {"member": "Ag (fcc)", "r²SCAN": 0.134, "PBEsol": 0.142, "LAK": 0.129}, {"member": "Al (fcc)", "r²SCAN": 0.408, "PBEsol": 0.36, "LAK": 0.42}, {"member": "Au (fcc)", "r²SCAN": 0.167, "PBEsol": 0.177, "LAK": 0.157, "PBEsol+SOC": 0.195}, {"member": "CoAl (CsCl type)"}, {"member": "Ir (fcc)", "note": "In the transmission's longer slab r²SCAN leaves a force of 0.11 eV/Å on a relaxed atom.", "r²SCAN": 0.522, "PBEsol": 0.516, "LAK": 0.546, "PBEsol+SOC": 0.551}, {"member": "IrAl (CsCl type)", "note": "In the transmission's longer slab r²SCAN leaves a force of 0.16 eV/Å on a relaxed atom.", "r²SCAN": 9.35, "PBEsol": 8.17, "LAK": 11.8, "PBEsol+SOC": 9.64}, {"member": "Mo (bcc)", "r²SCAN": 0.866, "PBEsol": 0.815, "LAK": 0.942}, {"member": "Nb (bcc)", "r²SCAN": 0.552, "PBEsol": 0.536, "LAK": 0.569}, {"member": "NiAl (CsCl type)", "r²SCAN": 0.793, "PBEsol": 0.748, "LAK": 0.859}, {"member": "Pd (fcc)"}, {"member": "Pt (fcc)"}, {"member": "Rh (fcc)", "note": "In the transmission's longer slab r²SCAN leaves a force of 0.12 eV/Å on a relaxed atom.", "r²SCAN": 0.351, "PBEsol": 0.361, "LAK": 0.341}, {"member": "RhAl (CsCl type)", "r²SCAN": 3.41, "PBEsol": 3.21, "LAK": 3.81}, {"member": "RuAl (CsCl type)", "r²SCAN": 1.38, "PBEsol": 1.31, "LAK": 1.48}, {"member": "Ta (bcc)", "r²SCAN": 0.648, "PBEsol": 0.612, "LAK": 0.715, "PBEsol+SOC": 0.624}, {"member": "TiN (rock salt)", "note": "In the transmission's longer slab r²SCAN leaves a force of 0.20 eV/Å on a relaxed atom.", "r²SCAN": 0.881, "PBEsol": 0.855, "LAK": 0.891}, {"member": "V (bcc)"}, {"member": "W (bcc)", "note": "In the transmission's longer slab r²SCAN leaves a force of 0.13 eV/Å on a relaxed atom.", "r²SCAN": 1.54, "PBEsol": 1.39, "LAK": 1.77, "PBEsol+SOC": 1.63}]}]}